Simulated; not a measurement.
{"formula": "Na2PmYS4", "space_group": "P2/m", "property": "effective masses", "method": {"name": "r²SCAN without spin–orbit coupling or phonons, as the bare bands' conductivity masses, averaged over each edge's carriers at 300 K", "program": "Our DFT code and BoltzTraP2 26.3.1", "known_error": "We have no test with 4f electrons in the core, and in our tests against HSE06 with spin–orbit coupling, r²SCAN's mean masses were 8% off for the electrons of 12 semiconductors and 13% off for the holes of nine, which were mostly too light."}, "notes": ["A carrier's mass is the harmonic mean over directions.", "The distance to the next band is the least at one k-point, among the states within 0.1 eV of the edge.", "Real 4f levels, which are left out, can lie within the gap, and then take the place of a band edge.", "Coordinates of k are in the reciprocal axes of the conventional cell.", "The remaining notes are on the crystal's structure and ground state.", "Pm is calculated as trivalent, with its 4f electrons held in the core, so their moment and levels are left out. Its PAW file is pslibrary's, regenerated with an added f projector that was set by agreement with VASP.", "The gap in r²SCAN is usually too narrow, but the 4f levels that are left out, above all Pr's and Tb's, can really lie inside a wide gap, and make the real one narrower still."], "values": {"electron_mass_mₑ": 0.6, "electron_masses_by_direction_mₑ": {"along b": 0.53, "along a": 0.55, "normal to the ab plane": 0.77}, "electron_density_of_states_mass_mₑ": 1.0, "effective_density_of_conduction_states_at_300_K_per_cm3": 2.7e+19, "conduction_bottom_at": "zone-boundary point k = (0.5, 0.5, −0.5)", "distance_to_the_next_conduction_band_eV": 0.03, "hole_mass_mₑ": 1.3, "hole_masses_by_direction_mₑ": {"at 5° from the normal to the ab plane": 1.4, "across that direction": 1.2}, "hole_density_of_states_mass_mₑ": 2.8, "effective_density_of_valence_states_at_300_K_per_cm3": 1.2e+20, "valence_top_at": "Γ", "distance_to_the_next_valence_band_eV": 0.0}, "structure": {"cell": {"a": 6.989, "b": 4.034, "c": 7.029, "beta": 109.35}, "sites": [["Na", "1a", 0, 0, 0], ["Na", "1e", 0.5, 0.5, 0], ["Pm", "1f", 0, 0.5, 0.5], ["Y", "1g", 0.5, 0, 0.5], ["S", "2m", 0.2504, 0, 0.7327], ["S", "2n", 0.2626, 0.5, 0.2703]], "relaxed_in": "r²SCAN", "starting_structure": "a calculated one from the Alexandria database"}, "ground_state": {"method": "r²SCAN", "program": "our DFT code", "energy_above_hull_meV_per_atom": 4, "magnetic_order_without_4f_moments": "none"}, "notes_on_the_results": {"notes": ["The conduction band comes within 0.02 eV of its bottom at Γ too.", "Two bands meet at the valence top, to within 5 meV."]}, "run_times": {"this_property": ["Our DFT code, r²SCAN single point with band energies, 2 runs (8 atoms, 54 k-points): 7 s (bands at 14 k-points) and 15 s (bands at 78 k-points) on 4 vCPUs (Intel Xeon).", "Our DFT code, r²SCAN single point with band energies, 4 runs (8 atoms, 54 k-points): from 9 s to 13 s (both of those: bands at 320 k-points) on 16 vCPUs (Intel Xeon), summing to 46 s.", "BoltzTraP2, band interpolation and Boltzmann transport (8 atoms, 5 bands, 607 irreducible k-points): 32 s on 4 vCPUs (AMD EPYC).", "Together these used 16 vCPU-minutes."]}}